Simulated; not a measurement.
{"formula": "ScCrRh4In2", "space_group": "P4/mmm", "property": "electric field gradients and quadrupole couplings", "method": {"name": "r²SCAN", "program": "dft", "known_error": "In our tests on 74 crystals, none a known magnet or with a U, 83 quadrupole couplings lay typically 10% from the measured ones, but small ones can be far off, and in four salts with nearly degenerate d orbitals Fe's Mössbauer splittings were mostly 1.6 to 3 times too large."}, "notes": ["The gradients are for atoms at rest. Vzz is the tensor's principal value of largest size. A coupling is the size of eQVzz/h, for the isotope's tabulated quadrupole moment Q (Stone, IAEA, INDC(NDS)-0833, 2021). A site's number counts its element's sites in the structure's order.", "Spin–orbit coupling is left out, which can move the gradients at and beside In. In our tests it moved some heavy elements' by next to nothing, and Bi's in Bi₂Se₃ by over half.", "The remaining notes are on the crystal's structure and ground state.", "r²SCAN puts the magnetic metals Cr, Fe and Co too low in energy beside many of their compounds, so one that has been made can seem unstable, most of all where that element is among its competing phases.", "r²SCAN can give a metal moments that are too large, or that the real one lacks, and can choose the wrong order."], "caution": "Some of these results are doubtful; see the notes after them.", "structure": {"cell": {"a": 4.476, "c": 6.292}, "sites": [["Sc", "1a", 0, 0, 0], ["Cr", "1d", 0.5, 0.5, 0.5], ["Rh", "4i", 0, 0.5, 0.2576], ["In", "1b", 0, 0, 0.5], ["In", "1c", 0.5, 0.5, 0]], "relaxed_in": "r²SCAN", "starting_structure": "a calculated one from the Open Quantum Materials Database"}, "values": {"sites": {"Sc": {"Vzz_1e21_V_per_m2": -0.08, "asymmetry": 0.03, "isotope": "45Sc", "quadrupole_coupling_size_MHz": 0.441, "highest_NQR_line_MHz": 0.095}, "Cr": {"Vzz_1e21_V_per_m2": 0.74, "asymmetry": 0.58, "isotope": "53Cr", "quadrupole_coupling_size_MHz": 2.67, "highest_NQR_line_MHz": 1.41}, "Rh": {"Vzz_1e21_V_per_m2": -0.64, "asymmetry": 0.65}, "In1": {"Vzz_1e21_V_per_m2": -1.19, "asymmetry": 0.11, "Vzz_axis": "along c", "isotope": "115In", "quadrupole_coupling_size_MHz": 22.3, "highest_NQR_line_MHz": 3.71}, "In2": {"Vzz_1e21_V_per_m2": 1.2, "asymmetry": 0.31, "Vzz_axis": "along c", "isotope": "115In", "quadrupole_coupling_size_MHz": 22.4, "highest_NQR_line_MHz": 3.71}}}, "ground_state": {"method": "r²SCAN", "program": "dft", "energy_above_hull_meV_per_atom": 3, "magnetic_order": "antiferromagnetic"}, "notes_on_the_results": {"notes": ["By Löwdin's projections, In1's p orbital along the axis of Vzz holds 0.77 electrons, and the two across it 0.78 each on average; In2's p orbital along the axis of Vzz holds 0.80 electrons, and the two across it 0.80 each on average. These counts move charge from anions to cations, so they compare only between sites with like neighbours, and to about 0.03 electron. In our tests an imbalance of under 0.2 electron followed the gradient poorly.", "At Sc, Cr and Rh, a coarser mesh of k-points may change the gradient by up to a quarter, or by 0.04 × 10²¹ V/m² where it is small.", "The gradients are those of the magnetic state, whose order, uneven filling of the orbitals or slight distortion can give a site a gradient or an asymmetry that the structure's symmetry forbids. Where it makes a site's atoms differ, the largest is given. Vzz runs from −0.64 to +0.46 at Rh. An NQR line leaves out the hyperfine field of that order, which would split it."]}, "run_times": {"this_property": ["r²SCAN single point with electric field gradients, 2 runs (16 atoms, spin-polarised): 31 s (336 k-points) and 45 s (686 k-points) on 16 vCPUs (AMD EPYC).", "r²SCAN single point (16 atoms, 336 k-points, spin-polarised): 47 s on 16 vCPUs (AMD EPYC).", "Together these used 33 vCPU-minutes."]}}